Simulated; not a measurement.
{"formula": "RbAgZnSe2", "space_group": "Cmme", "property": "orbital make-up of the electronic states", "method": {"name": "r²SCAN+rVV10, with Löwdin's projections of the states", "program": "our DFT code", "known_error": "In our tests on 61 crystals, our DFT code and VASP agreed within 0.05 eV on a centre and 1 point on a share nine times in ten, but another choice of orbitals often changes a share by 10 to 60% of itself, and typically moves a centre by 0.1 eV, or by 0.3 for an early metal's d and 0.7 for a metal's p."}, "notes": ["Our DFT code projects the states on free atoms' orbitals, made orthogonal by Löwdin's method, and our own script averages over energy, so counts and shares are approximate.", "A shell's centre is the mean energy of the middle 80% of its filled states, over all its element's atoms, and its marks are the means around their 10% and 90% points. Its count includes its share of the bonds, so a formally empty shell has one too.", "In our tests against measurement (in arXiv:1505.05245 and arXiv:2007.11150), r²SCAN put the d states of Zn and Cd 1.6 to 3.2 eV too high.", "Energies are from the valence-band top, and states are counted down to −12 eV, or −17 for Rb 4p, Zn 3d and Se 4p. A shell may have gaps between its marks, so its centre is a mean and needn't be a level. Weight in a distant band can pull a mark far out, and the centre too.", "The shares of the highest filled and the lowest empty state are means over any states that are degenerate with them. Those within 0.3 eV can differ, since a flatter band nearby can outweigh that state.", "These states are calculated without spin–orbit coupling, which would split Rb 4p and Se 4p.", "The remaining notes are on the crystal's structure and ground state.", "r²SCAN+rVV10 puts Cu's and Ag's filled d levels too high, so such a compound's gap is typically 0.6 to 1.1 eV too narrow, and can close."], "caution": "Some of these results are doubtful; see the notes after them.", "structure": {"cell": {"a": 5.973, "b": 13.817, "c": 6.534}, "sites": [["Rb", "4g", 0, 0.25, 0.2438], ["Ag", "4c", 0, 0, 0], ["Zn", "4b", 0.25, 0, 0.5], ["Se", "8m", 0, 0.1093, 0.6998]], "relaxed_in": "r²SCAN+rVV10", "starting_structure": "a calculated one from the Alexandria database"}, "values": {"filled_shells": {"Rb 4p": {"electrons_per_atom": 6.0, "centre_eV": -11.24, "lower_mark_eV": -11.3, "upper_mark_eV": -11.2}, "Ag 4d": {"electrons_per_atom": 9.8, "centre_eV": -3.71, "lower_mark_eV": -4.7, "upper_mark_eV": -2.4}, "Zn 3d": {"electrons_per_atom": 10.0, "centre_eV": -6.59, "lower_mark_eV": -6.8, "upper_mark_eV": -6.2}, "Se 4p": {"electrons_per_atom": 5.1, "centre_eV": -2.3, "lower_mark_eV": -4.9, "upper_mark_eV": -0.7}}, "shares_within_0.3_eV_of_the_valence_band_top_percent": {"Se 4p": 59, "Ag 4d": 27, "Zn 3d": 1, "the rest": 13}, "shares_within_0.3_eV_of_the_conduction_band_bottom_percent": {"Se 4p": 16, "Ag 4d": 6, "the rest": 78}, "shares_of_the_highest_filled_state_percent": {"Se 4p": 54, "Ag 4d": 32, "the rest": 15}, "shares_of_the_lowest_empty_state_percent": {"Se 4p": 11, "Ag 4d": 7, "the rest": 81}}, "ground_state": {"method": "r²SCAN+rVV10", "program": "our DFT code", "energy_above_hull_meV_per_atom": 28, "magnetic_order": "none"}, "notes_on_the_results": {"notes": ["The highest energy at which Rb 4p holds most of the states is −11.09 eV, and the next band begins 4.10 eV above that.", "The rest of the states lies in shells that aren't named, such as most elements' outer s, or in no orbital, as between the atoms. At the conduction-band bottom it is so large that the named shells are a poor description. Most metals' empty p shells aren't projected on, so their neighbours' counts and shares take in part of that weight."]}, "run_times": {"this_property": ["Our DFT code, r²SCAN+rVV10 single point with density of states (10 atoms, 100 k-points, 900-point k-mesh for the density of states): 37 s on 16 vCPUs (Intel Xeon)."]}}